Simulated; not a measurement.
{"formula": "Pd3B", "space_group": "Pnma", "property": "electric field gradients and quadrupole couplings", "method": {"name": "r²SCAN", "program": "dft", "known_error": "In our tests on 74 crystals, 83 quadrupole couplings of various elements lay typically 10% from the measured ones, and within 25% four times in five, though small ones can be far off."}, "notes": ["The gradients are for atoms at rest. Vzz is the tensor's principal value of largest size. A coupling is the size of eQVzz/h, for the isotope's tabulated quadrupole moment Q (Stone, IAEA, INDC(NDS)-0833, 2021). A site's number counts its element's sites in the structure's order."], "caution": "Some of these results are doubtful; see the notes after them.", "structure": {"cell": {"a": 5.482, "b": 7.63, "c": 4.862}, "sites": [["Pd", "4c", 0.0387, 0.25, 0.1588], ["Pd", "8d", 0.1791, 0.0718, 0.6763], ["B", "4c", 0.3886, 0.25, 0.9348]], "relaxed_in": "r²SCAN", "starting_structure": "a measured one from the Crystallography Open Database"}, "values": {"sites": {"Pd1": {"Vzz_1e21_V_per_m2": null}, "Pd2": {"Vzz_1e21_V_per_m2": null}, "B": {"Vzz_1e21_V_per_m2": -0.42, "asymmetry": 0.51, "Vzz_axis": "at 51° to its shortest bond (to Pd)", "isotope": "11B", "quadrupole_coupling_size_MHz": 0.408, "highest_NQR_line_MHz": 0.212}}}, "ground_state": {"method": "r²SCAN", "program": "dft", "energy_above_hull_meV_per_atom": 0, "magnetic_order": "none"}, "notes_on_the_results": {"notes": ["In 10²¹ V/m², Vzz comes out as +2.31 (asymmetry 0.07) at Pd1 and −3.16 (asymmetry 0.64) at Pd2. That isn't given as a value, since it's what is left of large parts that cancel, on which our codes have disagreed.", "By Löwdin's projections, B's p orbital along the axis of Vzz holds 0.83 electrons, and the two across it 0.79 each on average. These counts move charge from anions to cations, so they compare only between sites with like neighbours, and to about 0.03 electron. So small an imbalance says little about the gradient."]}, "run_times": {"this_property": ["r²SCAN single point with electric field gradients, 2 runs (16 atoms): 14 s (420 k-points) and 27 s (924 k-points) on 16 vCPUs.", "r²SCAN single point (16 atoms, 420 k-points): 28 s on 16 vCPUs (Intel Xeon).", "Together these used 18 vCPU-minutes."]}}